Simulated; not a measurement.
{"material": "amorphous Ti₀.₈Hf₀.₂O₁.₂₂N₀.₅₂ on Si", "family": "amorphous insulators on silicon, germanium and other cubic channels", "design": {"channel": "Si", "host": "Ti", "guest": "Hf", "share": 0.2, "nitrogen": 0.3}, "what": "one periodic stack of amorphous Ti₀.₈Hf₀.₂O₁.₂₂N₀.₅₂ and Si(001), with two interfaces", "formula": "Hf9Ti36N28O64Si88", "method": "A stack is periodic, with two abrupt interfaces on Si(001), and has no native oxide, interlayer, hydrogen or fixed charge. The insulator has just enough extra anions to take the electrons of the faces' cut bonds. The insulator was melted and quenched between the faces by the learned potential PET-MAD, with every mass set to 25 u, under restraints that keep the channel whole, its back bonds free of anions, the anions apart and the film unpolarised. Then r²SCAN relaxed it for up to about eight steps at one k-point, with the channel's inner planes held, and lined up the two sides by the potentials at their atoms. The insulator's edges are medians over 5 cells of the glass alone, which PET-MAD quenched and r²SCAN relaxed. They are from PBE0 with 1/ε∞ of exact exchange, in one snapshot of PET-MAD's zero-point and 300 K vibrations. The channel's edges are HSE06's at r²SCAN's lattice, with the valence edge raised as spin–orbit coupling raises r²SCAN's. The code is our DFT code, but for the channel's lattice and spin–orbit shift and the glass's ε∞, which are VASP's.", "check_against_measurements": {"summary": "This method failed its check, against internal photoemission from one group on 12 channels and photoemission from seven groups on silicon. Between channels, a change in the insulator's conduction edge over the channel's valence edge was 0.68 eV off (root mean square), where 0.5 was allowed and predicting no change gives 0.70. A change of insulator was 0.69 eV off for electrons, against 0.64, and 0.87 for holes, against 0.92. Without silica, both were about twice as far off as predicting no change. Against internal photoemission, the conduction edges of insulators other than silica lay 0.5 eV too low on silicon, on average, and 0.5 eV too high on germanium. Barriers for holes were 0.7 eV too high on average, and Al₂O₃'s and HfO₂'s on silicon 0.9 to 2.3 eV too high. Nine of the alloy channels weren't compared, SiGe among them. The channel's gap, which the barrier for electrons subtracts, is unchecked, as are the density, the permittivity and the bonds.", "properties": {}}, "caveats": ["The potential feels no long-range field, and it sets where the ions near the interface end up, and so the interface's dipole. Melting eight pairs again in r²SCAN moved their mean barriers by up to 0.7 eV, and the standard errors leave that out.", "A stack has a gap if r²SCAN gives it over 0.3 eV at its one k-point. The others are averaged in, and the mean is unsound if they are the majority.", "By our own rule, a cell is partly crystallised if its cations' strongest Bragg peak is over half a perfect crystal's. Glassy ones have 0.15 to 0.4 of it, and some lie between.", "The hybrid's gaps of these glasses can miss those of real films by about 2 eV either way. Silica's is 9.9 eV against a measured 8.9 (Afanas'ev and Stesmans, 2000)."], "against_photoemission": "This very pair wasn't compared. In the check's TiO₂ on Si, the barrier for holes is 1.13 eV above one group's measured value. Nitrogen moves the valence edge, and this design may miss by another amount.", "this_stack": {"electron_barrier_ev": null, "hole_barrier_ev": null, "r2scan_gap_at_one_k_point_ev": 0.286}, "mean_of_all_stacks": {"electron_barrier_ev": null, "hole_barrier_ev": null, "percent_with_a_gap": 30.0}, "partly_crystallised": false, "strongest_bragg_peak_of_the_cations": 0.245, "mean_atom_of_the_channel_faces": {"bonds_to_insulator_anions": 2.0, "bonds_to_insulator_cations": 0.312, "bonds_along_the_face": 0.0, "share_with_under_four_bonds": 0.0}, "largest_force_left_ev_angstrom": 0.109, "quench_ps": 14.1, "structure_from_learned_potential": {"lattice_angstrom": [[10.88, 0.0, 0.0], [0.0, 10.88, 0.0], [0.0, 0.0, 29.55]], "sites_fractional": [["Si", 0.0204, 0.0129, 0.4573], ["Si", 0.2166, 0.2388, 0.4626], ["Si", 0.0319, 0.5169, 0.4693], ["Si", 0.2317, 0.7348, 0.462], ["Si", 0.5421, 0.0187, 0.4639], ["Si", 0.7382, 0.2382, 0.4648], ["Si", 0.5198, 0.5384, 0.4572], ["Si", 0.7281, 0.7412, 0.4621], ["Si", 0.1249, 0.3825, 0.4146], ["Si", 0.3793, 0.1279, 0.423], ["Si", 0.1294, 0.8737, 0.4128], ["Si", 0.3734, 0.6347, 0.4122], ["Si", 0.6266, 0.3792, 0.4179], ["Si", 0.875, 0.1283, 0.4157], ["Si", 0.6298, 0.8795, 0.4123], ["Si", 0.8805, 0.6246, 0.4221], ["Si", 0.9999, 0.2535, 0.3692], ["Si", 0.2581, 0.0036, 0.3706], ["Si", 0.9978, 0.7481, 0.3702], ["Si", 0.2526, 0.502, 0.3681], ["Si", 0.4993, 0.2519, 0.3717], ["Si", 0.7546, 0.0041, 0.3677], ["Si", 0.5006, 0.7562, 0.3672], ["Si", 0.7554, 0.5017, 0.3715], ["Si", 0.125, 0.125, 0.3222], ["Si", 0.375, 0.375, 0.3222], ["Si", 0.125, 0.625, 0.3222], ["Si", 0.375, 0.875, 0.3222], ["Si", 0.625, 0.125, 0.3222], ["Si", 0.875, 0.375, 0.3222], ["Si", 0.625, 0.625, 0.3222], ["Si", 0.875, 0.875, 0.3222], ["Si", 0.0, 0.0, 0.2761], ["Si", 0.25, 0.25, 0.2761], ["Si", 0.0, 0.5, 0.2761], ["Si", 0.25, 0.75, 0.2761], ["Si", 0.5, 0.0, 0.2761], ["Si", 0.75, 0.25, 0.2761], ["Si", 0.5, 0.5, 0.2761], ["Si", 0.75, 0.75, 0.2761], ["Si", 0.125, 0.375, 0.2301], ["Si", 0.375, 0.125, 0.2301], ["Si", 0.125, 0.875, 0.2301], ["Si", 0.375, 0.625, 0.2301], ["Si", 0.625, 0.375, 0.2301], ["Si", 0.875, 0.125, 0.2301], ["Si", 0.625, 0.875, 0.2301], ["Si", 0.875, 0.625, 0.2301], ["Si", 0.0, 0.25, 0.1841], ["Si", 0.25, 0.0, 0.1841], ["Si", 0.0, 0.75, 0.1841], ["Si", 0.25, 0.5, 0.1841], ["Si", 0.5, 0.25, 0.1841], ["Si", 0.75, 0.0, 0.1841], ["Si", 0.5, 0.75, 0.1841], ["Si", 0.75, 0.5, 0.1841], ["Si", 0.125, 0.125, 0.1381], ["Si", 0.375, 0.375, 0.1381], ["Si", 0.125, 0.625, 0.1381], ["Si", 0.375, 0.875, 0.1381], ["Si", 0.625, 0.125, 0.1381], ["Si", 0.875, 0.375, 0.1381], ["Si", 0.625, 0.625, 0.1381], ["Si", 0.875, 0.875, 0.1381], ["Si", 0.9986, 0.9978, 0.092], ["Si", 0.2535, 0.2474, 0.0906], ["Si", 0.9997, 0.4942, 0.0927], ["Si", 0.2514, 0.7509, 0.0919], ["Si", 0.4981, 0.9993, 0.0904], ["Si", 0.7494, 0.2525, 0.0907], ["Si", 0.4994, 0.4968, 0.0922], ["Si", 0.7494, 0.752, 0.0913], ["Si", 0.1222, 0.3688, 0.0459], ["Si", 0.3774, 0.1242, 0.0419], ["Si", 0.1212, 0.8704, 0.0462], ["Si", 0.374, 0.6203, 0.0468], ["Si", 0.6163, 0.3711, 0.044], ["Si", 0.8753, 0.1238, 0.0459], ["Si", 0.6225, 0.8743, 0.0433], ["Si", 0.871, 0.6162, 0.0485], ["Si", 0.025, 0.2187, 0.9982], ["Si", 0.2353, 0.0052, 0.9997], ["Si", 0.012, 0.7199, 0.0036], ["Si", 0.2228, 0.5189, 0.0033], ["Si", 0.5133, 0.2363, 0.9916], ["Si", 0.72, 0.0332, 0.0009], ["Si", 0.5226, 0.7159, 0.0007], ["Si", 0.7303, 0.5113, 0.0006], ["O", 0.2973, 0.9246, 0.9589], ["N", 0.1363, 0.1148, 0.9782], ["O", 0.8839, 0.1009, 0.6627], ["O", 0.2066, 0.4383, 0.87], ["O", 0.5838, 0.8918, 0.6653], ["N", 0.1316, 0.6337, 0.4881], ["O", 0.1982, 0.7213, 0.8964], ["Hf", 0.7816, 0.6733, 0.6064], ["N", 0.0821, 0.9817, 0.8212], ["Ti", 0.1385, 0.5573, 0.9178], ["O", 0.4924, 0.7174, 0.7081], ["Ti", 0.0731, 0.1149, 0.9177], ["Hf", 0.3865, 0.3949, 0.5494], ["O", 0.9261, 0.6712, 0.5608], ["O", 0.6259, 0.6098, 0.6528], ["N", 0.1067, 0.135, 0.4774], ["Hf", 0.7934, 0.266, 0.6712], ["N", 0.0046, 0.4495, 0.5226], ["O", 0.7763, 0.9825, 0.9519], ["Ti", 0.2118, 0.2923, 0.732], ["N", 0.7207, 0.5139, 0.5746], ["Ti", 0.6005, 0.1904, 0.5802], ["Ti", 0.9673, 0.8491, 0.561], ["O", 0.6697, 0.1973, 0.7999], ["O", 0.955, 0.3048, 0.8455], ["O", 0.8196, 0.8551, 0.5984], ["Ti", 0.2979, 0.4974, 0.6413], ["N", 0.1607, 0.2066, 0.7871], ["Hf", 0.7806, 0.6874, 0.8205], ["Ti", 0.9502, 0.7864, 0.7014], ["N", 0.3823, 0.2456, 0.7362], ["O", 0.0124, 0.9913, 0.5921], ["O", 0.928, 0.7709, 0.9626], ["N", 0.5295, 0.9361, 0.5138], ["O", 0.2823, 0.2844, 0.5977], ["O", 0.5248, 0.2774, 0.5369], ["Ti", 0.4811, 0.9471, 0.8406], ["Ti", 0.1184, 0.3296, 0.8312], ["Hf", 0.4955, 0.2477, 0.7947], ["Ti", 0.329, 0.1217, 0.603], ["Ti", 0.0584, 0.0498, 0.6482], ["O", 0.9634, 0.86, 0.758], ["O", 0.4223, 0.445, 0.6846], ["N", 0.0579, 0.901, 0.6805], ["O", 0.4104, 0.1147, 0.6658], ["Hf", 0.0611, 0.0279, 0.751], ["N", 0.2273, 0.0048, 0.6364], ["Ti", 0.3338, 0.8211, 0.9107], ["Ti", 0.5041, 0.7623, 0.6414], ["O", 0.9858, 0.4991, 0.9057], ["Ti", 0.2926, 0.0325, 0.6982], ["N", 0.9639, 0.243, 0.9442], ["N", 0.939, 0.796, 0.8489], ["O", 0.3803, 0.8267, 0.6025], ["N", 0.1252, 0.7722, 0.5859], ["O", 0.9, 0.1005, 0.7792], ["Ti", 0.6121, 0.45, 0.6202], ["Ti", 0.3739, 0.9093, 0.5437], ["Hf", 0.8714, 0.8652, 0.9112], ["O", 0.0483, 0.2106, 0.5758], ["N", 0.2628, 0.4629, 0.9515], ["O", 0.4791, 0.0659, 0.5861], ["O", 0.3057, 0.8059, 0.5025], ["Ti", 0.3614, 0.773, 0.7536], ["N", 0.2642, 0.0398, 0.5483], ["Ti", 0.7318, 0.0054, 0.6529], ["N", 0.4098, 0.6129, 0.7769], ["Ti", 0.4812, 0.5209, 0.822], ["N", 0.7436, 0.2987, 0.6064], ["O", 0.7885, 0.2979, 0.5118], ["O", 0.7461, 0.2658, 0.8857], ["Ti", 0.8181, 0.1887, 0.8291], ["O", 0.4215, 0.3553, 0.8415], ["Ti", 0.1157, 0.3602, 0.5609], ["O", 0.7924, 0.8713, 0.6955], ["O", 0.914, 0.3876, 0.7005], ["Ti", 0.002, 0.4926, 0.669], ["Ti", 0.8774, 0.941, 0.8125], ["Ti", 0.6915, 0.1062, 0.9102], ["O", 0.6481, 0.1212, 0.4784], ["O", 0.4384, 0.4998, 0.5001], ["N", 0.9957, 0.9428, 0.5088], ["O", 0.6079, 0.7665, 0.588], ["O", 0.1759, 0.7304, 0.7978], ["O", 0.043, 0.9517, 0.9115], ["Ti", 0.3647, 0.4012, 0.9064], ["Ti", 0.8791, 0.3644, 0.9125], ["O", 0.7301, 0.7452, 0.8921], ["Ti", 0.2296, 0.0769, 0.8239], ["O", 0.4528, 0.2998, 0.9462], ["O", 0.4551, 0.5388, 0.8924], ["O", 0.7874, 0.4428, 0.9566], ["O", 0.2879, 0.6545, 0.6537], ["Ti", 0.2194, 0.8189, 0.635], ["N", 0.1413, 0.1492, 0.7004], ["N", 0.7306, 0.8601, 0.7976], ["O", 0.4681, 0.7479, 0.9502], ["O", 0.6304, 0.6176, 0.9825], ["O", 0.563, 0.4243, 0.7769], ["O", 0.4831, 0.8759, 0.7738], ["O", 0.7038, 0.0428, 0.588], ["N", 0.5693, 0.0274, 0.882], ["O", 0.3148, 0.8542, 0.697], ["O", 0.5128, 0.2897, 0.6226], ["Ti", 0.0973, 0.6184, 0.5527], ["O", 0.6242, 0.6371, 0.4745], ["O", 0.454, 0.5052, 0.5993], ["O", 0.1426, 0.4375, 0.7779], ["N", 0.4702, 0.784, 0.8672], ["O", 0.8963, 0.6465, 0.6592], ["O", 0.0522, 0.6354, 0.7169], ["O", 0.6946, 0.6523, 0.7524], ["O", 0.1808, 0.1848, 0.8745], ["Hf", 0.5502, 0.5388, 0.7219], ["O", 0.9719, 0.434, 0.611], ["Ti", 0.664, 0.896, 0.5526], ["Ti", 0.5688, 0.6811, 0.8971], ["Hf", 0.6452, 0.8229, 0.7361], ["Ti", 0.8365, 0.3946, 0.5621], ["O", 0.2967, 0.9349, 0.8642], ["N", 0.6284, 0.1404, 0.9749], ["Ti", 0.5049, 0.2504, 0.6845], ["Ti", 0.1092, 0.8291, 0.8467], ["O", 0.4058, 0.0966, 0.8166], ["O", 0.9287, 0.587, 0.7997], ["O", 0.2455, 0.985, 0.7605], ["O", 0.1665, 0.4261, 0.6795], ["O", 0.7601, 0.8171, 0.5094], ["N", 0.2117, 0.5026, 0.5798], ["O", 0.6482, 0.3873, 0.6878], ["N", 0.8261, 0.0425, 0.8644], ["Ti", 0.0953, 0.0747, 0.5396], ["N", 0.115, 0.6188, 0.9817], ["Ti", 0.0782, 0.5971, 0.7757], ["O", 0.2406, 0.3165, 0.5111], ["N", 0.6521, 0.1357, 0.6824], ["O", 0.6323, 0.5883, 0.8422]]}, "structure_after_r2scan": {"lattice_angstrom": [[10.88, 0.0, 0.0], [0.0, 10.88, 0.0], [0.0, 0.0, 29.55]], "sites_fractional": [["Si", 0.0176, 0.0139, 0.4545], ["Si", 0.2174, 0.2391, 0.4611], ["Si", 0.0316, 0.5193, 0.4662], ["Si", 0.232, 0.7381, 0.4567], ["Si", 0.5418, 0.02, 0.4628], ["Si", 0.735, 0.2406, 0.4623], ["Si", 0.5189, 0.5399, 0.4542], ["Si", 0.7274, 0.7409, 0.4599], ["Si", 0.1249, 0.3816, 0.4134], ["Si", 0.3789, 0.128, 0.4225], ["Si", 0.1257, 0.8751, 0.4103], ["Si", 0.3736, 0.6353, 0.4097], ["Si", 0.6244, 0.3799, 0.4164], ["Si", 0.8726, 0.1305, 0.4148], ["Si", 0.6296, 0.8807, 0.4114], ["Si", 0.8795, 0.6249, 0.421], ["Si", 0.9996, 0.2531, 0.3683], ["Si", 0.2577, 0.0045, 0.3697], ["Si", 0.9966, 0.7469, 0.3687], ["Si", 0.252, 0.5016, 0.367], ["Si", 0.499, 0.2508, 0.3708], ["Si", 0.7546, 0.0047, 0.3669], ["Si", 0.5019, 0.757, 0.3661], ["Si", 0.7546, 0.5018, 0.3705], ["Si", 0.125, 0.125, 0.3222], ["Si", 0.375, 0.375, 0.3222], ["Si", 0.125, 0.625, 0.3222], ["Si", 0.375, 0.875, 0.3222], ["Si", 0.625, 0.125, 0.3222], ["Si", 0.875, 0.375, 0.3222], ["Si", 0.625, 0.625, 0.3222], ["Si", 0.875, 0.875, 0.3222], ["Si", 0.0, 0.0, 0.2761], ["Si", 0.25, 0.25, 0.2761], ["Si", 0.0, 0.5, 0.2761], ["Si", 0.25, 0.75, 0.2761], ["Si", 0.5, 0.0, 0.2761], ["Si", 0.75, 0.25, 0.2761], ["Si", 0.5, 0.5, 0.2761], ["Si", 0.75, 0.75, 0.2761], ["Si", 0.125, 0.375, 0.2301], ["Si", 0.375, 0.125, 0.2301], ["Si", 0.125, 0.875, 0.2301], ["Si", 0.375, 0.625, 0.2301], ["Si", 0.625, 0.375, 0.2301], ["Si", 0.875, 0.125, 0.2301], ["Si", 0.625, 0.875, 0.2301], ["Si", 0.875, 0.625, 0.2301], ["Si", 0.0, 0.25, 0.1841], ["Si", 0.25, 0.0, 0.1841], ["Si", 0.0, 0.75, 0.1841], ["Si", 0.25, 0.5, 0.1841], ["Si", 0.5, 0.25, 0.1841], ["Si", 0.75, 0.0, 0.1841], ["Si", 0.5, 0.75, 0.1841], ["Si", 0.75, 0.5, 0.1841], ["Si", 0.125, 0.125, 0.1381], ["Si", 0.375, 0.375, 0.1381], ["Si", 0.125, 0.625, 0.1381], ["Si", 0.375, 0.875, 0.1381], ["Si", 0.625, 0.125, 0.1381], ["Si", 0.875, 0.375, 0.1381], ["Si", 0.625, 0.625, 0.1381], ["Si", 0.875, 0.875, 0.1381], ["Si", 0.999, 0.9967, 0.0925], ["Si", 0.2544, 0.2471, 0.091], ["Si", 0.0002, 0.4943, 0.0928], ["Si", 0.2519, 0.7496, 0.0919], ["Si", 0.4994, 0.9989, 0.0904], ["Si", 0.7495, 0.252, 0.0913], ["Si", 0.501, 0.4959, 0.0923], ["Si", 0.7509, 0.7508, 0.0914], ["Si", 0.1243, 0.3691, 0.046], ["Si", 0.3793, 0.1257, 0.0421], ["Si", 0.1193, 0.8675, 0.0465], ["Si", 0.3766, 0.6197, 0.0466], ["Si", 0.6189, 0.3706, 0.0438], ["Si", 0.8747, 0.1228, 0.0467], ["Si", 0.6252, 0.8739, 0.0431], ["Si", 0.8732, 0.6166, 0.0479], ["Si", 0.0242, 0.2185, 0.0006], ["Si", 0.2355, 0.004, 0.0031], ["Si", 0.0142, 0.7175, 0.0022], ["Si", 0.2278, 0.516, 0.003], ["Si", 0.5172, 0.236, 0.9916], ["Si", 0.7225, 0.0325, 0.0008], ["Si", 0.5274, 0.7143, 0.0016], ["Si", 0.7336, 0.5101, 0.0009], ["O", 0.2991, 0.9216, 0.9629], ["N", 0.1341, 0.1119, 0.9806], ["O", 0.8944, 0.1016, 0.6586], ["O", 0.2108, 0.439, 0.8683], ["O", 0.6024, 0.8973, 0.663], ["N", 0.134, 0.6355, 0.4831], ["O", 0.2088, 0.7294, 0.8987], ["Hf", 0.7889, 0.6742, 0.606], ["N", 0.1296, 0.969, 0.8252], ["Ti", 0.1439, 0.5601, 0.9187], ["O", 0.5134, 0.7162, 0.7043], ["Ti", 0.0724, 0.1119, 0.9214], ["Hf", 0.3836, 0.4016, 0.5463], ["O", 0.935, 0.6776, 0.5606], ["O", 0.6455, 0.601, 0.6513], ["N", 0.1097, 0.1317, 0.4737], ["Hf", 0.8029, 0.267, 0.668], ["N", 0.0071, 0.458, 0.521], ["O", 0.7835, 0.9857, 0.9516], ["Ti", 0.2273, 0.2759, 0.7343], ["N", 0.7282, 0.517, 0.5722], ["Ti", 0.6027, 0.194, 0.5792], ["Ti", 0.9705, 0.8552, 0.5588], ["O", 0.6851, 0.2025, 0.7971], ["O", 0.9683, 0.3022, 0.8465], ["O", 0.823, 0.8591, 0.5982], ["Ti", 0.2975, 0.4967, 0.6409], ["N", 0.1917, 0.1925, 0.7907], ["Hf", 0.7811, 0.685, 0.8203], ["Ti", 0.9636, 0.7772, 0.7013], ["N", 0.4007, 0.2516, 0.7355], ["O", 0.0197, 0.9966, 0.5902], ["O", 0.9327, 0.7643, 0.9595], ["N", 0.5306, 0.9364, 0.5129], ["O", 0.2802, 0.2878, 0.5965], ["O", 0.5268, 0.2869, 0.5376], ["Ti", 0.4973, 0.9488, 0.8402], ["Ti", 0.1308, 0.3244, 0.8327], ["Hf", 0.508, 0.2485, 0.7955], ["Ti", 0.3306, 0.1267, 0.6], ["Ti", 0.0632, 0.0302, 0.6495], ["O", 0.9834, 0.871, 0.7559], ["O", 0.4244, 0.47, 0.6834], ["N", 0.0722, 0.8674, 0.6693], ["O", 0.4152, 0.1136, 0.6639], ["Hf", 0.0964, 0.023, 0.7588], ["N", 0.2302, 0.0033, 0.6325], ["Ti", 0.3462, 0.8276, 0.9145], ["Ti", 0.5065, 0.7794, 0.6408], ["O", 0.9928, 0.4994, 0.9055], ["Ti", 0.3051, 0.0158, 0.6909], ["N", 0.9644, 0.2409, 0.9458], ["N", 0.938, 0.7982, 0.8475], ["O", 0.3849, 0.8225, 0.5961], ["N", 0.138, 0.7836, 0.5745], ["O", 0.9266, 0.0994, 0.7826], ["Ti", 0.6162, 0.4537, 0.617], ["Ti", 0.3694, 0.9102, 0.5396], ["Hf", 0.871, 0.8649, 0.9112], ["O", 0.0348, 0.2186, 0.566], ["N", 0.2649, 0.4611, 0.9501], ["O", 0.4811, 0.0722, 0.5838], ["O", 0.3057, 0.8142, 0.4961], ["Ti", 0.3826, 0.7833, 0.7449], ["N", 0.265, 0.0475, 0.546], ["Ti", 0.7493, 0.0008, 0.6474], ["N", 0.4136, 0.628, 0.7757], ["Ti", 0.4784, 0.526, 0.8199], ["N", 0.7459, 0.3003, 0.6041], ["O", 0.7883, 0.3034, 0.5086], ["O", 0.7569, 0.2681, 0.8846], ["Ti", 0.8323, 0.1883, 0.8281], ["O", 0.4238, 0.3521, 0.8413], ["Ti", 0.1123, 0.3671, 0.5599], ["O", 0.81, 0.8659, 0.6927], ["O", 0.9188, 0.3865, 0.6999], ["Ti", 0.0104, 0.4878, 0.6681], ["Ti", 0.8842, 0.9385, 0.8107], ["Ti", 0.7032, 0.1135, 0.9105], ["O", 0.6454, 0.1246, 0.4774], ["O", 0.4357, 0.5037, 0.4972], ["N", 0.991, 0.9476, 0.5068], ["O", 0.6125, 0.767, 0.5876], ["O", 0.1503, 0.6969, 0.8092], ["O", 0.0447, 0.9492, 0.9116], ["Ti", 0.3713, 0.3998, 0.9058], ["Ti", 0.8862, 0.3657, 0.9135], ["O", 0.7335, 0.7433, 0.8908], ["Ti", 0.2541, 0.0815, 0.8378], ["O", 0.4594, 0.3004, 0.9454], ["O", 0.4551, 0.54, 0.8908], ["O", 0.7905, 0.4432, 0.956], ["O", 0.2576, 0.6515, 0.6521], ["Ti", 0.2209, 0.8104, 0.6271], ["N", 0.1557, 0.1308, 0.7031], ["N", 0.7406, 0.8621, 0.7953], ["O", 0.475, 0.749, 0.9505], ["O", 0.6336, 0.6159, 0.982], ["O", 0.5619, 0.4284, 0.7765], ["O", 0.502, 0.8798, 0.7689], ["O", 0.7072, 0.0444, 0.5851], ["N", 0.5872, 0.0376, 0.8781], ["O", 0.3619, 0.8504, 0.6801], ["O", 0.5173, 0.2894, 0.6238], ["Ti", 0.1046, 0.6245, 0.5473], ["O", 0.6228, 0.6379, 0.4723], ["O", 0.4567, 0.504, 0.5976], ["O", 0.1414, 0.417, 0.7772], ["N", 0.4783, 0.7855, 0.8667], ["O", 0.9101, 0.643, 0.657], ["O", 0.0507, 0.6265, 0.7209], ["O", 0.7058, 0.6527, 0.7517], ["O", 0.1885, 0.1888, 0.8811], ["Hf", 0.563, 0.5361, 0.7198], ["O", 0.977, 0.4256, 0.6107], ["Ti", 0.6653, 0.8942, 0.5505], ["Ti", 0.572, 0.68, 0.8966], ["Hf", 0.6627, 0.823, 0.7336], ["Ti", 0.8393, 0.3928, 0.5594], ["O", 0.3374, 0.9606, 0.8751], ["N", 0.6317, 0.1393, 0.9741], ["Ti", 0.5234, 0.2387, 0.6836], ["Ti", 0.1094, 0.8158, 0.8515], ["O", 0.4173, 0.0893, 0.8113], ["O", 0.9191, 0.5714, 0.8027], ["O", 0.2606, 0.9252, 0.7478], ["O", 0.1722, 0.4194, 0.6775], ["O", 0.761, 0.8138, 0.508], ["N", 0.2146, 0.5081, 0.5763], ["O", 0.6521, 0.3793, 0.6877], ["N", 0.8364, 0.0437, 0.8633], ["Ti", 0.0935, 0.081, 0.5366], ["N", 0.121, 0.6176, 0.9814], ["Ti", 0.0695, 0.5761, 0.779], ["O", 0.2389, 0.3172, 0.5095], ["N", 0.6648, 0.1317, 0.6791], ["O", 0.6302, 0.5894, 0.8406]]}, "definitions": "The barrier for holes is the channel's valence edge less the insulator's, and that for electrons is the insulator's conduction edge less the channel's. By our own rule, the glass's valence edge passes over one filled level for every 20 anions, which in oxides usually puts it 0.2 to 0.7 eV under the highest, and with nitrogen can put it further. Its conduction edge passes over up to as many empty levels that are spread over fewer than ten atoms.", "notes_on_the_results": {"why_null": "Most of this design's stacks have no gap, so charge can cross their interfaces and pin the line-up. The mean barriers are left null, as are those of each stack with no gap."}, "run_times": ["r²SCAN and HSE06 on the channel's crystal in our DFT code (8 atoms): 26 s on 16 vCPUs (Intel Xeon).", "melt, quench and vibrations of the glass with PET-MAD, 6 runs (107 atoms): 1,884 to 1,922 s each on 4 vCPUs (AMD EPYC).", "r²SCAN relaxation of the glass in our DFT code, with no result: 953 s on 16 vCPUs (Intel Xeon).", "r²SCAN relaxation of the glass in our DFT code, 5 runs (107 atoms): 453 to 634 s each on 16 vCPUs (Intel Xeon).", "levels of the glass in our DFT code, once with HSE06 and twice with dielectric-dependent PBE0, 5 runs (107 atoms): 403 to 906 s each on 16 vCPUs (AMD EPYC, Intel Xeon).", "melt and quench of the insulator on the channel with PET-MAD, 10 runs (225 atoms): 526 to 1,577 s each on 16 vCPUs (AMD EPYC, Intel Xeon).", "r²SCAN relaxation of the stack in our DFT code, 10 runs (225 atoms): 147 to 500 s each on 16 vCPUs (Intel Xeon)."]}